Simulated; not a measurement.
{"formula": "Sr2NiSbO6", "space_group": "C2/m", "property": "plasma frequency and Fermi velocity", "method": {"name": "r²SCAN+U (U = 2.4 eV on Ni)", "program": "The DFT code and BoltzTraP2 26.3.1", "known_error": "In our tests on 28 metals, its plasma frequencies missed the measured ones by 13% in the median and were mostly too high, most of all in the magnets Fe and FeSn, at 1.7 and 2.6 times the measured."}, "notes": ["BoltzTraP2 interpolated the bands from 1214 irreducible k-points. The sums over the Fermi surface are at 300 K, without spin–orbit coupling. The plasma frequency is Drude's, unscreened. All electrons are taken to have one mean free path λ, which isn't calculated. Correlations that make electrons heavier are left out.", "These figures depend on the U, and this method can leave a real Mott insulator metallic.", "These are the figures of the magnetic order that is given, and can change much with that order.", "The remaining notes are on the crystal's structure and ground state.", "r²SCAN+U can choose the wrong magnetic order, or give one to a crystal that really has none.", "With a U, an order of the d orbitals can distort a crystal far more than it really does."], "caution": "Some of these results are doubtful; see the notes after them.", "values": {"plasma_frequency_eV": 0.23, "rms_fermi_velocity_1e5_m_per_s": 1.31, "resistivity_times_mean_free_path_1e-16_ohm_m2": null, "lowest_plasma_frequency_eV": 0.17, "highest_plasma_frequency_eV": 0.32, "resistivity_times_mean_free_path_along_best_axis_1e-16_ohm_m2": 768, "resistivity_times_mean_free_path_along_worst_axis_1e-16_ohm_m2": null, "spin_polarisation_of_current_percent": 100}, "structure": {"cell": {"a": 9.695, "b": 5.475, "c": 5.525, "beta": 123.66}, "sites": [["Sr", "4i", 0.2525, 0, 0.7598], ["Ni", "2a", 0, 0, 0], ["Sb", "2d", 0, 0.5, 0.5], ["O", "4i", 0.2602, 0, 0.3102], ["O", "8j", 0.0299, 0.2466, 0.7842]], "relaxed_in": "r²SCAN+U (U = 2.4 eV on Ni)", "starting_structure": "a calculated one from the Open Quantum Materials Database"}, "ground_state": {"method": "r²SCAN+U", "program": "dft", "energy_above_hull_meV_per_atom": 41, "magnetic_order": "ferromagnetic"}, "notes_on_the_results": {"notes": ["The plasma frequency is 0.32 eV normal to the bc plane, 0.17 along b and 0.17 along c, with a root mean square of 0.23.", "The resistivity times λ is 768 × 10⁻¹⁶ Ω m² at 4° from the normal to the bc plane, 2100 along b and 2300 at 4° from c, with a harmonic mean of 1400. A product of over 999 isn't given as a value, since it is only rough, and the k-mesh's noise can make it far too low.", "The mean plasma frequency is 0.23 eV for the majority spin and 0.00 eV for the minority spin, which add in squares. In these sums the two spins have 0.01 and 0.00 states per eV and atom. With one relaxation time, the current's spin polarisation is 100%, in favour of the majority spin.", "A plasma frequency under 0.2 eV may be mostly the k-mesh's noise.", "In this method it has few carriers, whose number rests on a slight overlap of the bands, so these figures are only rough.", "The remaining notes are on the crystal's structure and ground state.", "The crystal's relaxation began in space group Fm-3m with 10 atoms in the primitive cell, and didn't keep that symmetry.", "The crystal comes out as a metal with its U, which suits insulators: a U favours moments, and an order of charges or orbitals that would open a gap can be missed."]}, "run_times": {"this_property": ["r²SCAN+U single point with band energies, 6 runs (10 atoms, 800 k-points, spin-polarised): from 24 s (bands at 164 k-points) to 43 s (bands at 607 k-points) on 16 vCPUs (AMD EPYC), summing to 3.4 min.", "BoltzTraP2, band interpolation and Boltzmann transport, 3 runs (10 atoms, 6 bands): from 4 s (164 irreducible k-points) to 8 s (1,214 irreducible k-points) on 4 vCPUs (AMD EPYC), summing to 17 s.", "Together these used 56 vCPU-minutes."]}}